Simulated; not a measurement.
{"material": "amorphous SiO₂/largely crystalline HfO₂ with an oxide layer of 75% Lu and 25% Be", "family": "dipole layers between amorphous silica and largely crystalline hafnia", "design": {"dopant": "Lu", "codopant": "Be", "share": 25}, "added_cations_1e14_per_cm2": {"Be": 1.81, "Lu": 5.44}, "method": "Learned potentials made this structure. NEP89 quenched the two films, and PET-MAD relaxed them, and then, with every mass set to 25 u, melted the middle of the stack at 5000 K, held it at 3200 K for 4.5 ps, cooled it to 1400 K in 9 ps and then to 100 K, and relaxed it. r²SCAN at 500 eV (PAW, Γ point, dipole correction) then relaxed it for up to 12 steps, towards 0.12 eV/Å. Atoms tagged 0 stayed where the potentials put them, and those tagged 2 moved as one body. The undoped stacks' and crystalline oxides' values were calculated beforehand in the DFT code, with the same PAW files. A threshold shift is the vacuum step of a blank, which is the same stack with a layer of HfO₂, less this stack's.", "check_against_measurements": "This method missed its check: for six elements, differences between mean shifts were 0.32 V off, where 0.25 was allowed and predicting no change gives 0.44. That supports a large change's direction, and not its size. The other quantities are unchecked. No measured shift was compared for Be. No measured shift was compared for Lu.", "limits": "There is no silicon channel, gate metal or fixed charge, and the layer was put at the interface by hand. The potentials have no explicit long-range electrostatics. PET-MAD's energies favour large dipoles more than r²SCAN's do, so it probably exaggerates differences between layers. The slab's free faces can set its gap. The melt's height is fixed by an assumed volume for each oxide, which the added thickness mostly repeats.", "note": "This is one small glass. Its step scatters from glass to glass by 0.6 to 1.2 V, depending on the layer, so only the mean of many is a prediction. A state's shares are as the DFT code divides it among the atoms, and another division would give other shares.", "zero_of_the_shifts": "The blank only adds HfO₂ to HfO₂, which should shift nothing, yet its vacuum step lies 0.26 ± 0.05 V from that of the stack with no layer, for an unknown cause. So the zero of these shifts is unsure by about that much, and those from the blank were mostly more negative than the measured ones. This layer's mean shift is negative from the blank and positive from the stack with no layer, so the calculation doesn't show which way it moves a threshold.", "threshold_shift_of_all_cells_V": {"mean": -0.246, "standard_error": 0.077, "cells": 128, "mean_from_the_stack_with_no_layer": 0.019}, "r2SCAN": {"vacuum_step_hafnia_less_silica_eV": -2.207, "slab_gap_eV": 3.019, "highest_filled_state_shares": {"O": 0.95, "Si": 0.02, "Hf": 0.0, "Lu": 0.01, "Be": 0.01}, "lowest_empty_state_shares": {"O": 0.39, "Si": 0.0, "Hf": 0.61, "Lu": 0.0, "Be": 0.0}, "threshold_shift_V": 0.527, "largest_force_left_eV_per_angstrom": 0.074, "dopants": {"Be": {"effective_coordination_number": 3.19, "oxygen_bond_angstrom": 1.567, "share_of_its_oxygens_on_Si": 0.86, "share_of_its_oxygens_on_Hf": 0.0}, "Lu": {"effective_coordination_number": 4.84, "oxygen_bond_angstrom": 2.197, "share_of_its_oxygens_on_Si": 0.71, "share_of_its_oxygens_on_Hf": 0.24}}, "Si_O_Si_bridges": 39, "oxygens_on_one_Si": 18, "O_O_bonds": 0}, "structure_from_the_learned_potentials": {"cell_angstrom": [10.5, 10.5, 29.0], "elements": "O O Si O O Si O Si Si O O O Si O O O O O O O O O O Si O O O O O Si Si O Si Si O O O O Si O O O O Si Si O Si Si Si O O Si Si O Si O O O Si O O O Si O Si O O Si O O O Si O O Hf O O O Hf O Hf O O O O O O Hf O O Hf O O O O O Hf O Hf O Hf O Hf O Hf Hf O Hf Hf Hf O Hf O O Hf O O Hf O Hf O Hf O O O O O O O O Hf Hf O Hf O O O O Hf O Hf O O O Lu Be O O O O Lu O O Be Lu O O Lu O Lu O O Lu", "tags": "1011100100000111101111000110011001011110001000101000001011010010000110101212212112111221121111211222112222122221212121221122122111121112222112121111111111111111111", "positions_angstrom": [[10.335, 8.698, 14.24], [4.267, 9.809, 8.9], [5.919, 8.193, 12.724], [1.51, 4.282, 11.961], [5.327, 9.268, 13.834], [1.011, 0.326, 6.852], [6.202, 9.382, 6.979], [5.514, 5.524, 13.783], [4.406, 6.244, 7.321], [1.91, 1.123, 5.751], [3.037, 5.492, 7.712], [6.726, 3.792, 5.292], [10.164, 8.204, 6.74], [0.83, 6.259, 10.343], [2.533, 10.022, 13.344], [4.014, 6.022, 14.324], [2.393, 0.343, 10.708], [7.624, 4.59, 7.71], [2.536, 8.359, 10.037], [4.58, 7.936, 11.82], [3.137, 3.325, 13.842], [7.15, 8.592, 11.714], [8.337, 10.475, 7.97], [10.288, 6.881, 9.281], [7.386, 8.302, 9.018], [1.874, 3.976, 9.438], [8.553, 2.115, 13.718], [5.408, 3.419, 7.573], [9.9, 5.67, 8.275], [3.166, 7.426, 11.233], [10.256, 7.259, 15.003], [10.489, 1.35, 7.558], [3.357, 1.663, 6.278], [1.92, 5.04, 10.634], [8.288, 2.269, 6.638], [5.152, 0.636, 15.902], [3.294, 5.892, 10.706], [1.245, 1.749, 12.699], [7.578, 7.604, 10.454], [9.252, 4.658, 5.788], [2.946, 2.609, 7.559], [0.332, 9.541, 6.126], [6.004, 1.333, 13.664], [2.288, 4.052, 7.887], [7.985, 3.82, 6.319], [8.599, 2.178, 9.274], [7.788, 2.756, 10.586], [4.647, 9.438, 7.358], [2.728, 9.881, 9.453], [0.233, 6.815, 6.105], [1.908, 10.267, 8.077], [6.268, 4.406, 8.563], [8.918, 1.454, 7.876], [4.84, 5.424, 5.955], [1.662, 3.227, 13.204], [10.433, 8.205, 8.354], [2.09, 7.431, 12.45], [6.465, 3.66, 9.968], [7.622, 9.087, 7.633], [9.254, 7.444, 10.478], [4.16, 0.255, 6.505], [5.475, 5.844, 8.53], [1.646, 0.226, 12.21], [4.175, 7.852, 7.111], [10.364, 5.351, 6.743], [8.543, 8.26, 6.58], [1.026, 4.237, 6.886], [6.079, 0.023, 14.638], [9.666, 6.306, 13.799], [4.233, 2.712, 5.361], [7.296, 1.5, 11.402], [5.255, 3.833, 5.977], [3.469, 9.866, 18.708], [6.753, 0.69, 23.648], [6.988, 2.623, 19.526], [6.756, 4.19, 23.658], [1.502, 0.688, 23.649], [1.334, 6.87, 15.262], [2.797, 9.431, 23.28], [5.333, 5.968, 18.094], [6.669, 5.938, 19.589], [9.523, 2.438, 21.889], [8.699, 9.763, 18.641], [0.2, 9.98, 12.038], [5.594, 4.158, 20.06], [9.194, 7.69, 23.701], [6.801, 5.937, 21.696], [4.195, 4.138, 18.23], [8.681, 2.063, 18.656], [6.798, 9.44, 21.691], [1.622, 5.85, 19.446], [0.764, 0.675, 19.936], [2.699, 5.545, 17.678], [5.62, 7.732, 20.083], [6.802, 2.447, 21.694], [0.638, 2.559, 17.95], [9.628, 4.001, 18.048], [1.55, 5.934, 21.696], [2.8, 2.434, 23.282], [6.754, 7.691, 23.65], [6.993, 9.26, 19.543], [8.009, 7.4, 19.212], [8.049, 9.437, 23.275], [4.27, 9.433, 21.889], [0.136, 0.688, 22.175], [8.05, 2.436, 23.279], [6.366, 6.921, 13.595], [8.05, 5.937, 23.282], [2.798, 5.932, 23.284], [0.135, 7.687, 22.176], [3.943, 7.684, 23.707], [4.832, 0.707, 17.943], [3.948, 4.183, 23.708], [5.831, 2.574, 17.937], [5.384, 7.685, 22.179], [0.366, 7.709, 20.04], [4.272, 5.935, 21.896], [10.066, 0.69, 17.945], [1.502, 7.684, 23.652], [0.139, 4.188, 22.179], [2.888, 4.258, 19.821], [1.784, 9.286, 19.603], [9.194, 0.685, 23.7], [9.521, 9.438, 21.883], [3.785, 3.562, 16.408], [3.942, 0.679, 23.702], [1.552, 2.444, 21.695], [6.029, 0.684, 19.817], [0.354, 4.131, 20.055], [3.431, 2.03, 18.674], [4.29, 7.844, 18.065], [5.389, 4.187, 22.183], [10.088, 0.735, 16.088], [1.741, 2.557, 19.623], [3.651, 8.231, 16.357], [4.275, 2.437, 21.895], [1.548, 9.435, 21.693], [9.198, 4.185, 23.702], [5.384, 0.685, 22.177], [7.995, 4.467, 19.207], [9.712, 7.837, 18.199], [1.505, 4.187, 23.657], [9.356, 7.452, 16.328], [9.522, 5.937, 21.892], [3.018, 8.206, 14.369], [6.779, 4.835, 11.377], [2.848, 7.517, 19.495], [8.23, 3.976, 11.579], [6.968, 6.189, 10.651], [9.045, 4.175, 16.276], [2.436, 4.99, 15.453], [7.582, 10.076, 14.849], [5.835, 9.295, 17.944], [7.312, 1.731, 12.888], [0.03, 7.861, 12.29], [0.652, 9.322, 17.964], [6.237, 4.488, 14.824], [4.937, 2.816, 14.792], [0.704, 3.846, 14.366], [9.472, 0.247, 14.218], [10.498, 5.897, 18.201], [5.603, 4.717, 12.395], [8.995, 4.145, 14.19]]}, "structure_after_r2SCAN": {"cell_angstrom": [10.5, 10.5, 29.0], "elements": "O O Si O O Si O Si Si O O O Si O O O O O O O O O O Si O O O O O Si Si O Si Si O O O O Si O O O O Si Si O Si Si Si O O Si Si O Si O O O Si O O O Si O Si O O Si O O O Si O O Hf O O O Hf O Hf O O O O O O Hf O O Hf O O O O O Hf O Hf O Hf O Hf O Hf Hf O Hf Hf Hf O Hf O O Hf O O Hf O Hf O Hf O O O O O O O O Hf Hf O Hf O O O O Hf O Hf O O O Lu Be O O O O Lu O O Be Lu O O Lu O Lu O O Lu", "tags": "1011100100000111101111000110011001011110001000101000001011010010000110101212212112111221121111211222112222122221212121221122122111121112222112121111111111111111111", "positions_angstrom": [[10.547, 8.545, 14.255], [4.267, 9.809, 8.9], [5.992, 8.122, 12.674], [1.549, 4.233, 11.95], [5.427, 9.161, 13.814], [1.011, 0.326, 6.852], [6.202, 9.382, 6.979], [5.679, 5.461, 13.741], [4.406, 6.244, 7.321], [1.91, 1.123, 5.751], [3.037, 5.492, 7.712], [6.726, 3.792, 5.292], [10.164, 8.204, 6.74], [0.831, 6.242, 10.354], [2.66, 9.971, 13.324], [4.207, 5.938, 14.342], [2.423, 0.309, 10.703], [7.624, 4.59, 7.71], [2.565, 8.326, 10.032], [4.659, 7.866, 11.766], [3.258, 3.249, 13.752], [7.2, 8.595, 11.684], [8.337, 10.475, 7.97], [10.288, 6.881, 9.281], [7.386, 8.302, 9.018], [1.852, 3.958, 9.427], [8.728, 1.98, 13.648], [5.408, 3.419, 7.573], [9.9, 5.67, 8.275], [3.228, 7.378, 11.202], [10.458, 7.088, 14.975], [10.489, 1.35, 7.558], [3.357, 1.663, 6.278], [1.93, 5.012, 10.624], [8.288, 2.269, 6.638], [5.378, 0.474, 15.857], [3.314, 5.848, 10.66], [1.319, 1.68, 12.702], [7.606, 7.595, 10.437], [9.252, 4.658, 5.788], [2.946, 2.609, 7.559], [0.332, 9.541, 6.126], [6.192, 1.172, 13.609], [2.288, 4.052, 7.887], [7.985, 3.82, 6.319], [8.599, 2.178, 9.274], [7.799, 2.74, 10.577], [4.647, 9.438, 7.358], [2.734, 9.856, 9.441], [0.233, 6.815, 6.105], [1.908, 10.267, 8.077], [6.268, 4.406, 8.563], [8.918, 1.454, 7.876], [4.84, 5.424, 5.955], [1.756, 3.163, 13.174], [10.433, 8.205, 8.354], [2.195, 7.362, 12.454], [6.482, 3.657, 9.966], [7.622, 9.087, 7.633], [9.272, 7.437, 10.474], [4.16, 0.255, 6.505], [5.475, 5.844, 8.53], [1.738, 0.164, 12.212], [4.175, 7.852, 7.111], [10.364, 5.351, 6.743], [8.543, 8.26, 6.58], [1.026, 4.237, 6.886], [6.263, -0.129, 14.59], [9.838, 6.178, 13.759], [4.233, 2.712, 5.361], [7.338, 1.456, 11.36], [5.255, 3.833, 5.977], [3.879, 9.662, 18.665], [7.22, 0.463, 23.55], [7.388, 2.413, 19.426], [7.223, 3.963, 23.56], [1.969, 0.461, 23.55], [1.53, 6.71, 15.258], [3.264, 9.204, 23.181], [5.738, 5.751, 17.987], [7.07, 5.722, 19.482], [9.99, 2.211, 21.791], [9.095, 9.547, 18.562], [0.293, 9.896, 12.087], [6.001, 3.948, 19.97], [9.661, 7.463, 23.602], [7.268, 5.71, 21.598], [4.598, 3.933, 18.106], [9.083, 1.847, 18.582], [7.265, 9.213, 21.593], [2.028, 5.642, 19.339], [1.18, 0.46, 19.849], [3.098, 5.381, 17.588], [6.026, 7.509, 19.989], [7.269, 2.219, 21.596], [1.029, 2.354, 17.842], [9.999, 3.786, 17.956], [2.017, 5.707, 21.598], [3.267, 2.207, 23.184], [7.221, 7.464, 23.551], [7.382, 9.041, 19.431], [8.417, 7.188, 19.163], [8.516, 9.21, 23.176], [4.737, 9.206, 21.791], [0.603, 0.461, 22.076], [8.517, 2.209, 23.18], [6.516, 6.85, 13.507], [8.517, 5.71, 23.183], [3.265, 5.705, 23.186], [0.602, 7.46, 22.077], [4.41, 7.457, 23.608], [5.207, 0.507, 17.877], [4.415, 3.955, 23.61], [6.224, 2.37, 17.85], [5.851, 7.457, 22.08], [0.787, 7.479, 19.949], [4.739, 5.707, 21.797], [10.454, 0.476, 17.865], [1.968, 7.457, 23.553], [0.606, 3.96, 22.081], [3.297, 4.047, 19.695], [2.188, 9.07, 19.496], [9.661, 0.457, 23.601], [9.988, 9.211, 21.785], [4.113, 3.397, 16.293], [4.409, 0.452, 23.604], [2.019, 2.217, 21.597], [6.438, 0.469, 19.738], [0.775, 3.913, 19.968], [3.818, 1.832, 18.56], [4.678, 7.629, 17.956], [5.856, 3.959, 22.084], [10.361, 0.547, 16.014], [2.138, 2.347, 19.511], [3.924, 8.097, 16.317], [4.742, 2.21, 21.797], [2.015, 9.208, 21.594], [9.665, 3.958, 23.604], [5.851, 0.457, 22.078], [8.399, 4.25, 19.141], [10.095, 7.62, 18.134], [1.972, 3.96, 23.558], [9.57, 7.226, 16.31], [9.989, 5.71, 21.794], [3.106, 8.137, 14.375], [6.814, 4.808, 11.349], [3.254, 7.306, 19.393], [8.246, 3.944, 11.59], [7.01, 6.173, 10.641], [9.251, 3.981, 16.251], [2.662, 4.841, 15.426], [7.77, 9.915, 14.759], [6.227, 9.082, 17.838], [7.488, 1.588, 12.837], [0.119, 7.74, 12.261], [1.039, 9.105, 17.866], [6.495, 4.405, 14.707], [5.127, 2.739, 14.576], [0.843, 3.757, 14.373], [9.676, 0.108, 14.147], [10.895, 5.673, 18.098], [5.631, 4.648, 12.357], [9.097, 4.028, 14.158]]}, "run_times": ["melt and quench of 2 cells with the learned potential PET-MAD, 64 runs (163 atoms): 2,660 to 5,688 s each on 4 vCPUs (AMD EPYC, Intel Xeon).", "r²SCAN relaxation, 128 runs (163 atoms): 134 to 571 s each on 16 vCPUs (AMD EPYC, Intel Xeon).", "HSE06 single point, 4 runs (163 atoms): 427 to 854 s each on 16 vCPUs (AMD EPYC, Intel Xeon)."]}